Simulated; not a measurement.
{"formula": "Li2C2O4", "space_group": "P2_1/c", "property": "band gap", "method": {"name": "HSE06, without phonons or spin–orbit coupling, but for the values that name the coupling", "program": "dft"}, "notes": ["Coordinates of k are in the reciprocal axes of the conventional cell."], "values": {"band_gap_eV": 5.34, "gap_type": "direct", "valence_top_at": "zone-boundary point k = (0, 0.5, 0.5)", "conduction_bottom_at": "zone-boundary point k = (0, 0.5, 0.5)", "least_direct_gap_eV": 5.34, "band_gap_with_spin_orbit_eV": 5.33}, "structure": {"cell": {"a": 3.327, "b": 5.145, "c": 9.304, "beta": 104.84}, "sites": [["Li", "4e", 0.1396, 0.0226, 0.2097], ["C", "4e", 0.4037, 0.1343, 0.5096], ["O", "4e", 0.1514, 0.2252, 0.3976], ["O", "4e", 0.5126, 0.2354, 0.6368]], "relaxed_in": "r²SCAN", "starting_structure": "a calculated one from the Materials Project"}, "ground_state": {"method": "r²SCAN", "program": "dft", "energy_above_hull_meV_per_atom": 59, "band_gap_eV": 4.01, "magnetic_order": "none"}, "notes_on_the_results": {"notes": ["The conduction bands are as low at the zone-boundary point k = (0, 0.5, 0), to within 0.01 eV.", "The gap with spin–orbit coupling is HSE06's, less the 0.01 eV that the coupling takes from the gap in r²SCAN on this structure."], "on_the_method": {"known_error": "In our tests on crystals other than halides to which it gave 4 to 6 eV, HSE06 missed 14 measured band gaps by 0.4 eV on average, nearly always too narrow, and 28 edges of absorption by as much, either way."}}, "run_times": {"this_property": ["HSE06 single point with band energies (16 atoms, 36 k-points, bands at 7 k-points): 13 s on 16 vCPUs (AMD EPYC).", "r²SCAN+SOC single point with band energies (16 atoms, 60 k-points, with a search for the band edges over many further k-points): 8 s on 16 vCPUs (AMD EPYC).", "Together these used 5.6 vCPU-minutes.", "Of these, the runs added for a study of the band edges with spin–orbit coupling (methods run: r²SCAN+SOC) used 2.1 vCPU-minutes.", "A calculation may also rest on runs that weren't added for it."]}}